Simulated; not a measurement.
{"material": "A free film of β (C2/m) Ga2O3 with (001) faces, 6 layers of cations thick, in a 2×1 cell, at its crystal's own lattice, with 2 × (HF taken up) on each face of the cell", "series": ["A free film of β (C2/m) Ga2O3 with (001) faces, 6 layers of cations thick, in a 2×1 cell, at its crystal's own lattice, with both faces ended alike. What changes is the ending.", "A free film of β (C2/m) Ga2O3 with (001) faces, 6 layers of cations thick, in a 2×1 cell, at its crystal's own lattice, with n × (HF taken up) on each face of the cell. What changes is the number n."], "method": "Plane-wave PAW DFT in VASP 6.6.1, with static nuclei and a 600 eV cutoff, on a neutral periodic film of Ga24O36F4H4 with 14 Å of vacuum and a dipole correction. It was cut from the crystal's r²SCAN+rVV10 structure (indexed on a cell of 12.246, 3.042 and 5.813 Å at 90.0°, 103.8° and 90.0°), with a face of 6.084 × 6.309 Å at 76.0°. Energies are on a 3×3 k-mesh. Levels are on a 3×4 one with Γ, which can miss a band's edge, and so are HSE06's energies, as differences from r²SCAN+rVV10's. One-shot HSE06 is HSE06's energy and levels on r²SCAN+rVV10's orbitals, without self-consistency. There is no vibrational energy, substrate or electrode. The learned potential PET-MAD, with an electrostatic term of ours, relaxed 660 arrangements of a face on 2 cuts of the crystal, with the inside held, and then 46 whole films. With its steps, r²SCAN+rVV10 relaxed 3 structures, and this is the lowest that keeps the phase. The others ended +0.19 and +0.28 eV from it. No larger cell was searched, and no other phase unless the film fell into it. Its cations were cut only as they can be in the face's smallest cell. Every atom was free, with no symmetry. The other functionals' values are single points on that structure and on its crystal's. By our own marks, a film keeps its phase if at most a twentieth of its middle layers' bonds break, as few are new, and as vectors they lie within 0.35 Å of the crystal's on average. A bond that moves by over 1.2 Å counts as broken.", "known_errors": ["We have no measured energy for this sort of ending.", "The crystals' ionisation energies in HSE06, one-shot or self-consistent, against 9 from photoemission on oxides and GaN: 7% off on average (our mark is 10%), and 3 are too large in size; the changes between them are 71% off (mark 50%), and 24 of 27 go the right way. This missed our marks.", "A search with twice the effort, from another seed, found a lower form, by over 0.02 J/m², in 3 of 34 films with an ending or moved ions that keep their phase. The largest gain was 0.09 J/m², or 8% of their mean surface energy.", "The records give the forms so found, but a film with no such start may have missed as much.", "With hydrogen on the faces, the levels depend on which of several nearly tied arrangements is lowest. In 33 of our first 94 watered films with several forms, those within 0.1 eV of each other differed by over 0.5 eV in the vacuum's step, and by up to 1.9 eV, or 30% of an ionisation energy.", "In PBEsol, Quantum ESPRESSO's energies for each area differ from VASP's by 1.1% on average, in 82 of our bare films.", "On average over the 11 of our bare Ga2O3 films that had both, one-shot HSE06 differs from self-consistent HSE06 by 0.3% in the energy for each area, +0.09 eV (+1.2%) in the ionisation energy and +0.02 eV (+0.5%) in the gap."], "thickness_at_the_crystal's_density_nm": 1.69, "r²SCAN+rVV10_phase": "Of the 56 bonds that its middle has as cut, it has broken 0, and it has made 0 new. As vectors they lie 0.00 Å from the crystal's. The coordination there is 4.9. So it keeps its phase.", "energies": {"about": "The film's energy over that of its crystal and the gases, for the area of its two faces, so it's their mean. The cell takes up 4 HF, as free molecules at 0 K.", "surface_energy_J_per_m2": {"r²SCAN+rVV10": -0.435, "r²SCAN": -0.559, "PBEsol": -0.49, "LDA": -0.606, "one-shot HSE06": -0.529}, "the_compound's_usual_phase": "β (C2/m)", "the_film's_energy_over_that_phase's_crystal_and_the_gases_meV_per_cation": {"r²SCAN+rVV10": -84.2, "r²SCAN": -108.4, "PBEsol": -95.0, "LDA": -117.4, "one-shot HSE06": -102.5}, "coverage": "5.37 × (HF taken up) per nm²", "energy_of_the_change_from_the_bare_film_eV": {"for": "each (HF taken up)", "r²SCAN+rVV10": -2.358, "r²SCAN": -2.231, "PBEsol": -2.002, "LDA": -2.388, "one-shot HSE06": -1.973, "methods_agree_on_the_sign": "yes"}}, "r²SCAN+rVV10_stress": {"about": "The film's stress beyond its crystal's, as the mean of its two faces. It's positive where a face would shrink, and x is along the cell's first axis.", "surface_stress_N_per_m": {"xx": -0.13, "yy": -0.79, "xy": -0.02}}, "levels_eV": {"the_top's_vacuum_over_the_bottom's": {"r²SCAN+rVV10": 0.0, "r²SCAN": 0.0, "PBEsol": 0.0, "LDA": 0.0}, "about_the_edges": "Against the vacuum beside each face. The film's own edges are its last filled and first empty levels, wherever in the film they lie. The crystal's edges are those of the bulk, placed by the mean potential at the middle layers' cations, so they leave out surface states and confinement.", "the_film's_own_edges": {"r²SCAN+rVV10": {"top": {"ionisation_energy": 7.77, "electron_affinity": 4.53}, "bottom": {"ionisation_energy": 7.77, "electron_affinity": 4.53}, "gap": 3.24}, "one-shot HSE06": {"top": {"ionisation_energy": 8.62, "electron_affinity": 4.21}, "bottom": {"ionisation_energy": 8.62, "electron_affinity": 4.2}, "gap": 4.41}}, "the_crystal's_edges": {"r²SCAN+rVV10": {"top": {"ionisation_energy": 7.76, "electron_affinity": 4.82}, "bottom": {"ionisation_energy": 7.75, "electron_affinity": 4.81}, "gap": 2.94}, "one-shot HSE06": {"top": {"ionisation_energy": 8.6, "electron_affinity": 4.48}, "bottom": {"ionisation_energy": 8.6, "electron_affinity": 4.48}, "gap": 4.12}}, "change_in_the_crystal's_ionisation_energy_from_the_bare_film_as_the_faces'_mean": {"r²SCAN+rVV10": -0.71, "one-shot HSE06": -0.72, "methods_agree_on_the_sign": "yes"}}, "r²SCAN+rVV10_structure": {"about": "Coordinations are Hoppe's effective ones, with their weighted bond lengths. An anion's charge is Bader's, with its hydrogens'. A face's anions are those down to 1.2 Å under its outer layer of cations.", "space_group_within_0.05_A": "P-1", "its_cut_leaves_two_like_faces": true, "the_crystal": {"coordination": 4.9, "bond_A": 1.931, "bader_charge_e": 1.95, "anions": ["8 O on 3 cations at 1.89 Å, -1.30 e", "4 O on 4 cations at 2.01 Å, -1.31 e"]}, "layers_of_cations_from_the_top": {"coordination": [5.0, 4.9, 4.9, 4.9, 4.9, 5.0], "bond_A": [1.915, 1.929, 1.93, 1.93, 1.929, 1.915], "bader_charge_e": [1.99, 1.95, 1.95, 1.95, 1.95, 1.99]}, "spacings_between_them_A": [2.939, 2.709, 2.927, 2.709, 2.94], "their_changes_from_the_crystal's_percent": [0.3, -0.2, -0.1, -0.2, 0.3], "each_face's_anions_and_any_foreign_ones_inside": {"top": ["2 F on 2 cations at 1.98 Å, -0.76 e", "4 O on 3 cations at 1.89 Å, -1.30 e", "2 OH on 2 cations at 1.93 Å, -0.62 e"], "bottom": ["2 F on 2 cations at 1.98 Å, -0.76 e", "4 O on 3 cations at 1.89 Å, -1.30 e", "2 OH on 2 cations at 1.93 Å, -0.62 e"]}, "cell_A": [[6.084, 0.0, 0.0], [1.521, 6.123, 0.0], [0.0, 0.0, 31.4]], "fractional_positions": {"F": "0.1529 0.3810 0.7764; 0.6529 0.3810 0.7764; 0.1694 0.3307 0.2236; 0.6694 0.3307 0.2236", "H": "0.6226 0.0165 0.7752; 0.1226 0.0165 0.7752; 0.1996 0.6951 0.2248; 0.6999 0.6952 0.2247", "O": "0.9929 0.0321 0.7565; 0.4929 0.0321 0.7565; 0.8369 0.6515 0.7282; 0.3369 0.6515 0.7282; 0.6814 0.2802 0.6991; 0.1814 0.2802 0.6991; 0.0279 0.8865 0.6601; 0.5279 0.8865 0.6601; 0.8713 0.5181 0.6336; 0.3713 0.5181 0.6336; 0.7157 0.1370 0.6010; 0.2157 0.1370 0.6010; 0.0497 0.8014 0.5786; 0.5497 0.8014 0.5786; 0.8945 0.4210 0.5459; 0.3945 0.4210 0.5459; 0.7376 0.0494 0.5196; 0.2376 0.0494 0.5196; 0.0840 0.6631 0.4804; 0.5840 0.6631 0.4804; 0.9270 0.2916 0.4541; 0.4270 0.2916 0.4541; 0.2718 0.9112 0.4215; 0.7718 0.9112 0.4215; 0.1058 0.5755 0.3990; 0.6058 0.5755 0.3990; 0.9502 0.1944 0.3664; 0.4503 0.1944 0.3664; 0.7938 0.8259 0.3399; 0.2938 0.8259 0.3399; 0.6407 0.4318 0.3009; 0.1407 0.4318 0.3009; 0.4852 0.0603 0.2718; 0.9852 0.0603 0.2717; 0.3293 0.6797 0.2435; 0.8294 0.6797 0.2435", "Ga": "0.4149 0.3383 0.7367; 0.9149 0.3383 0.7367; 0.0484 0.8052 0.7163; 0.5484 0.8052 0.7163; 0.6623 0.3547 0.6428; 0.1623 0.3547 0.6428; 0.7924 0.8291 0.6230; 0.2924 0.8291 0.6230; 0.9726 0.1093 0.5565; 0.4726 0.1093 0.5565; 0.1037 0.5841 0.5368; 0.6037 0.5841 0.5368; 0.7178 0.1285 0.4632; 0.2178 0.1285 0.4632; 0.8489 0.6033 0.4436; 0.3489 0.6033 0.4436; 0.0291 0.8835 0.3770; 0.5291 0.8835 0.3770; 0.1593 0.3577 0.3573; 0.6593 0.3578 0.3573; 0.7735 0.9067 0.2837; 0.2735 0.9067 0.2837; 0.4074 0.3735 0.2633; 0.9074 0.3735 0.2633"}}, "notes_on_the_results": {"doubts": ["It lies on another cut of the crystal than the one that breaks the fewest bonds, on which it ended higher or left its phase. Like films may lie on either cut, and a difference between them can be mainly due to that."]}, "run_times": ["a crystal's r²SCAN+rVV10 relaxation in VASP, with steps from PET-MAD (10 atoms): 616 s on 16 vCPUs (AMD EPYC).", "a search of the faces with the learned potential PET-MAD, 7 runs (30 to 68 atoms): 89 to 216 s each on 16 vCPUs (AMD EPYC, Intel Xeon).", "a film's r²SCAN+rVV10 relaxation in VASP, with steps from PET-MAD, 4 runs (30 atoms): 316 to 774 s each on 16 vCPUs (AMD EPYC, Intel Xeon).", "a film's r²SCAN+rVV10 relaxation in VASP, with steps from PET-MAD, 3 runs (68 atoms): 831 to 1,589 s each on 32 vCPUs (AMD EPYC, Intel Xeon).", "relaxations with the learned potential PET-MAD, 5 runs (30 to 68 atoms): 16 to 47 s each on 8 vCPUs (AMD EPYC, Intel Xeon).", "a film's single points in VASP, in r²SCAN+rVV10, r²SCAN, PBEsol and the LDA, with Bader's charges by critic2 (68 atoms): 805 s on 32 vCPUs (AMD EPYC).", "a film's one-shot HSE06 single point in VASP, after one in r²SCAN+rVV10 (68 atoms): 1,330 s on 32 vCPUs (AMD EPYC).", "a crystal's single points in VASP, in r²SCAN+rVV10, r²SCAN, PBEsol and the LDA, with Bader's charges by critic2, 2 runs (10 to 20 atoms): 281 to 655 s each on 16 vCPUs (AMD EPYC, Intel Xeon).", "a crystal's one-shot HSE06 single point in VASP, after one in r²SCAN+rVV10, 3 runs (10 to 20 atoms): 401 to 800 s each on 16 vCPUs (AMD EPYC).", "a film's single points in VASP, in r²SCAN+rVV10, r²SCAN, PBEsol and the LDA, with Bader's charges by critic2 (30 atoms): 1,220 s on 16 vCPUs (Intel Xeon).", "a film's one-shot HSE06 single point in VASP, after one in r²SCAN+rVV10 (30 atoms): 635 s on 16 vCPUs (AMD EPYC).", "a crystal's single points in VASP, in r²SCAN+rVV10, r²SCAN, PBEsol and the LDA, with Bader's charges by critic2 (10 atoms): 252 s on 8 vCPUs (AMD EPYC).", "a molecule's r²SCAN+rVV10 relaxation in VASP, and its single points in the other functionals (2 atoms): 496 s on 16 vCPUs (AMD EPYC)."]}